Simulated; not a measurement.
{"formula": "BaRh2Zn2", "space_group": "I4/mmm", "property": "electric field gradients and quadrupole couplings", "method": {"name": "r²SCAN", "program": "dft", "known_error": "In our tests on 74 crystals, 83 quadrupole couplings of various elements lay typically 10% from the measured ones, and within 25% four times in five, though small ones can be far off."}, "notes": ["The gradients are for atoms at rest. Vzz is the tensor's principal value of largest size. A coupling is the size of eQVzz/h, for the isotope's tabulated quadrupole moment Q (Stone, IAEA, INDC(NDS)-0833, 2021)."], "caution": "Some of these results are doubtful; see the notes after them.", "structure": {"cell": {"a": 4.53, "c": 9.906}, "sites": [["Ba", "2a", 0, 0, 0], ["Rh", "4d", 0, 0.5, 0.25], ["Zn", "4e", 0, 0, 0.3545]], "relaxed_in": "r²SCAN", "starting_structure": "a calculated one from the Alexandria database"}, "values": {"sites": {"Ba": {"Vzz_1e21_V_per_m2": -9.42, "asymmetry": 0.0, "isotope": "137Ba", "quadrupole_coupling_size_MHz": 53.7, "highest_NQR_line_MHz": 26.9}, "Rh": {"Vzz_1e21_V_per_m2": 5.56, "asymmetry": 0.0}, "Zn": {"Vzz_1e21_V_per_m2": 5.95, "asymmetry": 0.0, "Vzz_axis": "along c", "isotope": "67Zn", "quadrupole_coupling_size_MHz": 17.6, "highest_NQR_line_MHz": 5.27}}}, "ground_state": {"method": "r²SCAN", "program": "dft", "energy_above_hull_meV_per_atom": 99, "magnetic_order": "none"}, "notes_on_the_results": {"notes": ["At Ba and Rh, a coarser mesh of k-points may change the gradient by up to a quarter, or by 0.04 × 10²¹ V/m² where it is small."]}, "run_times": {"this_property": ["r²SCAN single point with electric field gradients, 2 runs (5 atoms): 19 s (2,025 k-points) and 35 s (3,888 k-points) on 4 vCPUs (Intel Xeon)."]}}